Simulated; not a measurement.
{"title": "On CaF₂(111), one Ca atom takes 1 Br in exchange for the surface's halide", "sort": "ligand exchange", "process": "A model of a step in thermal atomic layer etching. Materials and reagents are varied systematically, so this pair needn't be a known or workable etch.", "surface": "CaF₂(111). The reacting atom is one of the top Ca atoms, chosen for its low coordination. It starts with 7 F as neighbours, of which no F is terminal.", "notation": "Each energy is that of its equation's right side less the left, so it's negative where energy is released. What isn't in square brackets is a gas.", "series": [{"series": "On fluorides and fluorinated surfaces, a metal atom takes 1 Br in exchange for the surface's halide", "what_changes": "the surface", "here": "CaF₂(111)"}, {"series": "On the (111) face of a fluorite difluoride, a metal atom takes 1 Br in exchange for the surface's halide", "what_changes": "the compound", "here": "CaF₂"}, {"series": "On CaF₂(111), one Ca atom takes 1 of an anionic ligand in exchange for the surface's halide", "what_changes": "the ligand", "here": "Br"}, {"series": "On CaF₂(111), one Ca atom takes one Br after another", "what_changes": "their number", "here": 1}], "method": {"slab": "The slab was cut from the crystal, at r²SCAN+rVV10's lattice, as a stoichiometric and nonpolar one whose ending the learned potential PET-MAD chose. Both its sides were relaxed in r²SCAN+rVV10 before its lowest atoms were held. For this record DFT relaxed all but the 24 held atoms of the slab's 108 (Ca₃₆F₇₂), in a periodic cell of 13.27 by 13.27 Å at 60° (1.52 nm²) that is 27.5 Å high.", "dft": "Plane-wave PAW DFT in our DFT code, with a cutoff of 570 eV (around which the plane waves fade out), the Γ point alone, Gaussian smearing of 0.02 eV and a dipole correction. Each gas is one molecule in a box, at the same cutoff. Structures were converged on r²SCAN+rVV10's own forces, to 0.03 eV/Å unless a doubt says otherwise, by our optimiser, in which a learned potential only chooses the next point. Each energy is then a single point with a search for lower electronic states, magnetic ones included. The values in HSE06-D3(BJ), rev-vdW-DF2, RPBE and ωB97M-V are such single points on r²SCAN+rVV10's structures, and not those methods' own minima or saddles. RPBE has no dispersion term, so can put a state that dispersion binds, as it does a large adsorbed molecule, far too high.", "search": "Each changed surface was searched with the potential PET-MAD-S 1.6, learned from r²SCAN without spin, with D3(BJ) added, in 144 to 480 relaxations from random starts, short hot dynamics, ligands placed anew and hops of anions. Only forms in which every ligand is whole and bonded to the reacting atom, and no other metal atom has moved by over 1.6 Å, were counted. Those counts include a deeper search, from new starts and with more moves of anions, for the surface without its Ca atom and 2 F. The vacancy was also searched without the limit on moves, which gained 0.1 eV at most. Molecules' shapes and spins were searched with the learned potential OrbMol-v2. DFT relaxed the lowest one or few of each, and its own lowest is given. A lower form may exist.", "crystal": "The bulk crystal is CaF₂ in the space group Fm-3m, relaxed in r²SCAN+rVV10, with a 7×7×7 mesh of k-points."}, "known_errors": ["This sort missed our check against the temperatures at which chlorosilanes and TiCl₄ begin to etch fluoride powders, which tests only an order. Over 17 cases, the energy of an atom's whole removal from one flat face in r²SCAN+rVV10 put 28 of 38 like pairs (74%) in the measured order, where the mark was 75% and chance gives 50%. Those cases rest on seven slabs, and no other ligand or sort of surface was tested.", "A search with twice the effort and another seed led DFT to a form of one of the changed surfaces over 0.1 eV lower in 11 of 46 repeated cases (by up to 1.33 eV). Those repeats were made without any deeper search. On halides, slabs with 1.5 to 2.1 times the atoms changed 12 cases' energies by 0.076 eV on average (2.1% of their mean size), and by at most 0.22. VASP, on the same structures and where it found the same total moments, changed 26 cases' energies by 0.035 eV on average (1.3% of their mean size), and by at most 0.18. A finer k-mesh changed 24 cases' energies by 0.007 eV on average (0.2% of their mean size), and by at most 0.08.", "With two or more ligands on the atom, one search alone can miss a far lower form. ", "Molecules and crystals passed our check of the changes between like cases, against measured or tabulated enthalpies, which include the vibrations that these energies lack. r²SCAN+rVV10's mean errors, with their shares of the enthalpies' mean size, were 0.17 eV (5%) for 19 sublimations of halides, 0.10 eV (9%) for 13 gaseous dimers and adducts, 0.31 eV (33%) for 9 gas reactions that each exchange two to four F for Cl (half of it from InF₃ alone) and 0.33 eV (35%) for 4 reactions that form gaseous acetylacetonates. In the first two groups its values mostly lie above the enthalpies. On r²SCAN+rVV10's structures the four shares were 4, 8, 50 and 52% in HSE06-D3(BJ); 11, 10, 39 and 46% in rev-vdW-DF2; 43, 42, 41 and 53% in RPBE; 4, 5, 35 and 24% in ωB97M-V.", "Energies are electronic ones, extrapolated to no smearing, with no zero-point, thermal or entropy terms and no spin–orbit coupling. They hold for this slab and coverage, and the slab's size wasn't varied for this case.", "These are differences between minima. No barrier was calculated, nor any decomposition of the ligands, and each gas is the one written molecule, though some would condense or form larger ones."], "values": [{"quantity": "energy to take up the last ligand from its acid", "definition": "[the starting surface] + HBr → [the surface with 1 Br on its Ca atom and 1 F fewer] + HF", "eV": {"r²SCAN+rVV10": -0.27, "HSE06-D3(BJ)": -0.45, "rev-vdW-DF2": -0.15, "RPBE": -0.01, "ωB97M-V": -0.28}, "agreement": "The 4 methods with dispersion agree on the sign, and span 0.30 eV, or 111% of r²SCAN+rVV10's value."}, {"quantity": "energy for the atom to leave with its ligands", "definition": "[the surface with 1 Br on its Ca atom and 1 F fewer] → [the surface without its Ca atom and 2 F] + CaFBr", "eV": {"r²SCAN+rVV10": 6.43, "HSE06-D3(BJ)": 6.44, "rev-vdW-DF2": 5.81, "RPBE": 4.45, "ωB97M-V": 6.51}, "agreement": "The 4 methods with dispersion agree on the sign, and span 0.70 eV, or 11% of r²SCAN+rVV10's value. RPBE, without dispersion, has the same sign as r²SCAN+rVV10."}, {"quantity": "energy for the atom to leave as its plain halide", "definition": "[the starting surface] → [the surface without its Ca atom and 2 F] + CaF₂", "eV": {"r²SCAN+rVV10": 6.55, "HSE06-D3(BJ)": 6.46, "rev-vdW-DF2": 5.92, "RPBE": 4.75, "ωB97M-V": 6.66}, "agreement": "The 4 methods with dispersion agree on the sign, and span 0.74 eV, or 11% of r²SCAN+rVV10's value. RPBE, without dispersion, has the same sign as r²SCAN+rVV10."}, {"quantity": "energy of the whole removal from this site", "definition": "[the starting surface] + HBr → [the surface without its Ca atom and 2 F] + CaFBr + HF", "eV": {"r²SCAN+rVV10": 6.17, "HSE06-D3(BJ)": 5.99, "rev-vdW-DF2": 5.66, "RPBE": 4.44, "ωB97M-V": 6.23}, "agreement": "The 4 methods with dispersion agree on the sign, and span 0.57 eV, or 9% of r²SCAN+rVV10's value. RPBE, without dispersion, has the same sign as r²SCAN+rVV10."}, {"quantity": "energy of the whole removal from the bulk crystal", "definition": "[one Ca atom's share of the bulk crystal] + HBr → CaFBr + HF", "eV": {"r²SCAN+rVV10": 4.23, "HSE06-D3(BJ)": 4.11, "rev-vdW-DF2": 3.87, "RPBE": 2.89, "ωB97M-V": 4.17}, "agreement": "The 4 methods with dispersion agree on the sign, and span 0.36 eV, or 9% of r²SCAN+rVV10's value. RPBE, without dispersion, has the same sign as r²SCAN+rVV10."}, {"quantity": "energy to take up the last ligand from another reagent", "definition": "[the starting surface] + SiBr₄ → [the surface with 1 Br on its Ca atom and 1 F fewer] + SiFBr₃", "eV": {"r²SCAN+rVV10": -0.81, "HSE06-D3(BJ)": -0.85, "rev-vdW-DF2": -0.63, "RPBE": -0.46, "ωB97M-V": -0.81}, "agreement": "The 4 methods with dispersion agree on the sign, and span 0.22 eV, or 27% of r²SCAN+rVV10's value. RPBE, without dispersion, has the same sign as r²SCAN+rVV10."}, {"quantity": "energy of the whole removal from this site by that reagent", "definition": "[the starting surface] + SiBr₄ → [the surface without its Ca atom and 2 F] + CaFBr + SiFBr₃", "eV": {"r²SCAN+rVV10": 5.62, "HSE06-D3(BJ)": 5.59, "rev-vdW-DF2": 5.18, "RPBE": 3.98, "ωB97M-V": 5.7}, "agreement": "The 4 methods with dispersion agree on the sign, and span 0.52 eV, or 9% of r²SCAN+rVV10's value. RPBE, without dispersion, has the same sign as r²SCAN+rVV10."}], "states": {"about": "All of these are r²SCAN+rVV10's, unless a key names another method. An atom's number is its place in the cell, and a bonded neighbour is any atom within about 1.3 times the sum of the covalent radii. A slab's gap and edges are those of the whole thin slab at its k-points, surface states and underside included, so they aren't the material's own. Where a molecule has no bound empty level, its LUMO is a state of its box. The dipole is the whole cell's, and is positive where its positive end is on top. Numbers differ from state to state. Positions are those of the reacting atom, its ligands and their bonded neighbours, or of the atoms around a vacancy, with the vacuum along +z.", "each": [{"state": "the starting surface", "formula": "Ca₃₆F₇₂", "bonded_neighbours_Å": {"Ca16": "F64 2.33, F96 2.35, F65 2.35, F86 2.35, F84 2.35, F67 2.35, F87 2.35"}, "bonds_that_tie_it_to_the_surface_Å": {"Ca16": [2.33, 2.35, 2.35, 2.35, 2.35, 2.35, 2.35]}, "bader_charges_e": {"Ca16": 1.7}, "gap_eV": {"r²SCAN+rVV10": 7.54, "HSE06-D3(BJ)": 8.63}, "band_edges_from_the_vacuum_eV": {"r²SCAN+rVV10": {"highest_filled": -8.5, "lowest_empty": -0.96}, "HSE06-D3(BJ)": {"highest_filled": -9.56, "lowest_empty": -0.93}}, "dipole_e_Å": 0.03, "positions_Å": "Ca16 9.95 9.58 13.05; F64 9.95 9.58 10.71; F65 7.74 9.58 12.25; F67 11.06 7.66 12.26; F84 11.06 11.49 12.26; F86 8.85 7.66 13.84; F87 12.16 9.58 13.84; F96 8.85 11.49 13.85"}, {"state": "the surface with 1 Br on its Ca atom and 1 F fewer", "formula": "Ca₃₆BrF₇₁", "bonded_neighbours_Å": {"Ca16": "F67 2.30, F86 2.31, F87 2.31, F64 2.34, F65 2.35, F84 2.35, Br108 2.97"}, "bonds_that_tie_it_to_the_surface_Å": {"Ca16": [2.3, 2.31, 2.31, 2.34, 2.35, 2.35]}, "ligands'_bonds_to_metal_atoms_Å": ["Br: Br108–Ca16 2.97, Br108–Ca33 2.97, Br108–Ca36 2.97"], "rise_from_its_starting_place_Å": 0.01, "bader_charges_e": {"Ca16": 1.68, "Br108": -0.8}, "gap_eV": {"r²SCAN+rVV10": 6.02, "HSE06-D3(BJ)": 6.58}, "band_edges_from_the_vacuum_eV": {"r²SCAN+rVV10": {"highest_filled": -7.3, "lowest_empty": -1.28}, "HSE06-D3(BJ)": {"highest_filled": -7.84, "lowest_empty": -1.25}}, "dipole_e_Å": -0.28, "positions_Å": "Ca16 10.01 9.48 13.06; Ca33 10.01 13.50 13.06; Ca36 6.52 11.49 13.06; F64 9.97 9.55 10.72; F65 7.79 9.66 12.30; F67 11.09 7.62 12.25; F84 10.96 11.49 12.30; F86 8.86 7.62 13.81; F87 12.19 9.54 13.81; Br108 8.84 11.49 14.91"}, {"state": "HBr", "formula": "HBr", "bonded_neighbours_Å": {"H1": "Br2 1.42"}, "bader_charges_e": {"H1": 0.13, "Br2": -0.13}}, {"state": "HF", "formula": "HF", "bonded_neighbours_Å": {"H1": "F2 0.92"}, "bader_charges_e": {"H1": 0.72, "F2": -0.72}}, {"state": "the surface without its Ca atom and 2 F", "formula": "Ca₃₅F₇₀", "other_starts_relaxed_by_dft_lie_higher_by_eV": [0.26, 0.45], "bonded_neighbours_Å": {"F64": "Ca30 2.25, Ca35 2.25, Ca14 2.38", "F63": "Ca14 2.24, Ca31 2.25, Ca15 2.25", "F66": "Ca21 2.21, Ca23 2.29, Ca15 2.33", "F83": "Ca32 2.21, Ca33 2.29, Ca31 2.33", "F93": "Ca33 2.21, Ca23 2.21", "Ca23": "F93 2.21, F66 2.29, F84 2.37, F37 2.38, F44 2.39, F48 2.43, F86 2.49", "Ca33": "F93 2.21, F83 2.29, F85 2.37, F72 2.38, F44 2.39, F70 2.43, F92 2.49", "Ca35": "F71 2.22, F64 2.25, F74 2.26, F87 2.30, F78 2.31, F90 2.33"}, "gap_eV": {"r²SCAN+rVV10": 6.36, "HSE06-D3(BJ)": 7.39}, "dipole_e_Å": 0.2, "positions_Å": "Ca23 -0.04 7.70 13.10; Ca33 -0.04 11.45 13.10; Ca35 6.43 11.42 12.96; F63 9.95 9.58 10.56; F64 7.56 9.57 12.35; F66 -2.18 7.48 12.32; F83 -2.18 11.68 12.31; F93 -0.58 9.58 14.14"}, {"state": "CaFBr", "formula": "CaBrF", "bonded_neighbours_Å": {"Ca1": "F2 1.96, Br3 2.63"}, "bader_charges_e": {"Ca1": 1.63, "F2": -0.81, "Br3": -0.82}, "homo_lumo_gap_eV": {"r²SCAN+rVV10": 4.61, "HSE06-D3(BJ)": 4.83}, "positions_Å": "Ca1 8.08 7.98 8.08; F2 6.71 6.90 7.19; Br3 9.16 10.29 8.73"}, {"state": "CaF₂", "formula": "CaF₂", "bonded_neighbours_Å": {"Ca1": "F3 1.98, F2 1.98"}, "bader_charges_e": {"Ca1": 1.65, "F3": -0.82}}, {"state": "SiBr₄", "formula": "SiBr₄", "bonded_neighbours_Å": {"Si1": "Br4 2.19, Br3 2.19, Br5 2.19, Br2 2.19"}, "bader_charges_e": {"Si1": 2.72, "Br5": -0.68}}, {"state": "SiFBr₃", "formula": "SiBr₃F", "bonded_neighbours_Å": {"Si1": "F2 1.58, Br3 2.18, Br4 2.18, Br5 2.18"}, "bader_charges_e": {"Si1": 2.94, "F2": -0.86, "Br5": -0.69}}]}, "run_times": ["r²SCAN+rVV10 relaxation in our DFT code, with the learned potential PET-MAD choosing the steps, 8 runs (105 to 108 atoms): 29 to 72 s each on 16 vCPUs (AMD EPYC).", "r²SCAN+rVV10 single point in our DFT code, with a search for lower electronic states, 8 runs (105 to 108 atoms): 48 to 64 s each on 16 vCPUs (AMD EPYC).", "search for low forms with the learned potential PET-MAD and D3(BJ), 5 runs (105 to 108 atoms): 1,322 to 3,940 s each on 16 vCPUs (AMD EPYC).", "search for low forms with the learned potential PET-MAD and D3(BJ) (108 atoms): 2,636 s on 32 vCPUs (AMD EPYC).", "rev-vdW-DF2 single point in our DFT code, with a search for lower electronic states, 4 runs (105 to 108 atoms): 33 to 41 s each on 16 vCPUs (AMD EPYC).", "RPBE single point in our DFT code, with a search for lower electronic states, 4 runs (105 to 108 atoms): 28 to 32 s each on 16 vCPUs (AMD EPYC).", "HSE06-D3(BJ) single point in our DFT code, with a search for lower electronic states (108 atoms): 13 s on one H100.", "ωB97M-V single point in our DFT code, with a search for lower electronic states, 3 runs (105 to 108 atoms): 31 to 35 s each on one H200.", "HSE06-D3(BJ) single point in our DFT code, with a search for lower electronic states, 3 runs (105 to 108 atoms): 15 to 19 s each on one H200.", "ωB97M-V single point in our DFT code, with a search for lower electronic states (108 atoms): 37 s on one H100.", "search for a molecule's low forms with the learned potential OrbMol-v2, 6 runs (2 to 5 atoms): 8 to 16 s each on 8 vCPUs (AMD EPYC, Intel Xeon).", "r²SCAN+rVV10 relaxation of a molecule in our DFT code, with the learned potential OrbMol-v2 choosing the steps, 6 runs (2 to 5 atoms): 12 to 25 s each on 16 vCPUs (AMD EPYC).", "r²SCAN+rVV10 single point of a molecule in our DFT code, with a search for lower electronic states, 6 runs (2 to 5 atoms): 32 to 37 s each on 8 vCPUs (AMD EPYC).", "rev-vdW-DF2 single point of a molecule in our DFT code, with a search for lower electronic states, 6 runs (2 to 5 atoms): 18 to 30 s each on 8 vCPUs (AMD EPYC).", "RPBE single point of a molecule in our DFT code, with a search for lower electronic states, 6 runs (2 to 5 atoms): 9 to 14 s each on 8 vCPUs (AMD EPYC).", "HSE06-D3(BJ) single point of a molecule in our DFT code, with a search for lower electronic states, 4 runs (2 to 3 atoms): 19 to 33 s each on 8 vCPUs (AMD EPYC).", "ωB97M-V single point of a molecule in our DFT code, with a search for lower electronic states, 4 runs (2 to 3 atoms): 57 to 66 s each on 8 vCPUs (AMD EPYC).", "HSE06-D3(BJ) single point of a molecule in our DFT code, with a search for lower electronic states, 2 runs (5 atoms): 11 s each on one H200.", "ωB97M-V single point of a molecule in our DFT code, with a search for lower electronic states (5 atoms): 17 s on one H100.", "ωB97M-V single point of a molecule in our DFT code, with a search for lower electronic states (5 atoms): 17 s on one H200.", "r²SCAN+rVV10 single point of the bulk crystal in our DFT code, with a search for lower electronic states (3 atoms): 4 s on 16 vCPUs (AMD EPYC).", "rev-vdW-DF2 single point of the bulk crystal in our DFT code, with a search for lower electronic states (3 atoms): 3 s on 16 vCPUs (AMD EPYC).", "RPBE single point of the bulk crystal in our DFT code, with a search for lower electronic states (3 atoms): 4 s on 16 vCPUs (AMD EPYC).", "HSE06-D3(BJ) single point of the bulk crystal in our DFT code, with a search for lower electronic states (3 atoms): 34 s on 16 vCPUs (AMD EPYC).", "ωB97M-V single point of the bulk crystal in our DFT code, with a search for lower electronic states (3 atoms): 17 s on one H200."]}